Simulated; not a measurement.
{"formula": "BaAu3", "space_group": "Pmmm", "property": "orbital make-up of the electronic states", "method": {"name": "r²SCAN, with Löwdin's projections of the states", "program": "our DFT code", "known_error": "In our tests on 61 crystals, our DFT code and VASP agreed within 0.05 eV on a centre and 1 point on a share nine times in ten, but another choice of orbitals often changes a share by 10 to 60% of itself, and typically moves a centre by 0.1 eV, or by 0.3 for an early metal's d and 0.7 for a metal's p."}, "notes": ["Our DFT code projects the states on free atoms' orbitals, made orthogonal by Löwdin's method, and our own script averages over energy, so counts and shares are approximate.", "A shell's centre is the mean energy of the middle 80% of its filled states, over all its element's atoms, and its marks are the means around their 10% and 90% points. Its count includes its share of the bonds, so a formally empty shell has one too.", "Energies are from the Fermi level, and states are counted down to −12 eV, or −17 for Ba 5p. A shell may have gaps between its marks, so its centre is a mean and needn't be a level. Weight in a distant band can pull a mark far out, and the centre too.", "Densities of states are of both spins, and are converged to about 5%, except beside narrow peaks and in dips. Those at the Fermi level are averaged over about 0.1 eV, so beside a steep edge they take in its tail.", "The empty d shell of Ba is projected on for the shares, and not for the counts.", "The d shell of Ba is wide enough to take in part of the neighbours' states, so its weight at the Fermi level can be too high.", "These states are calculated without spin–orbit coupling, which would split Au 5d and Ba 5p."], "caution": "Some of these results are doubtful; see the notes after them.", "structure": {"cell": {"a": 4.28, "b": 4.833, "c": 5.39}, "sites": [["Ba", "1a", 0, 0, 0], ["Au", "1d", 0.5, 0, 0.5], ["Au", "2t", 0.5, 0.5, 0.2477]], "relaxed_in": "r²SCAN", "starting_structure": "a calculated one from the Alexandria database"}, "values": {"filled_shells": {"Ba 5p": {"electrons_per_atom": 6.0, "centre_eV": -13.91, "lower_mark_eV": -14.1, "upper_mark_eV": -13.7}, "Au 5d": {"electrons_per_atom": 9.8, "centre_eV": -4.27, "lower_mark_eV": -5.8, "upper_mark_eV": -2.9}}, "states_at_the_fermi_level_per_eV_per_atom": 0.24, "mean_states_per_eV_per_atom_in_ranges_from_the_fermi_level": {"−1.5 to 0 eV": 0.23, "−0.3 to 0 eV": 0.23, "0 to 0.3 eV": 0.25, "0 to 1.5 eV": 0.41}, "shares_at_the_fermi_level_percent": {"Ba 5d": 27, "Au 5d": 13, "the rest": 60}, "states_at_the_fermi_level_per_eV_per_atom_of_its_element": {"Ba 5d": 0.26, "Au 5d": 0.042}}, "ground_state": {"method": "r²SCAN", "program": "our DFT code", "energy_above_hull_meV_per_atom": 40, "magnetic_order": "none"}, "notes_on_the_results": {"notes": ["Within 1.5 eV of the Fermi level the density of states, per eV and atom and averaged over about 0.1 eV, is highest (0.55) at +0.80 eV. Within 1.5 eV of the Fermi level it is lowest (0.19) at −0.70 eV.", "The rest of the states lies in shells that aren't named, such as most elements' outer s, or in no orbital, as between the atoms. At the Fermi level it is so large that the named shells are a poor description. Most metals' empty p shells aren't projected on, so their neighbours' counts and shares take in part of that weight.", "The remaining notes are on the crystal's structure and ground state.", "Another structure of this formula, one from Alexandria in space group Pnma, lies 10 meV per atom below the crystal."]}, "run_times": {"this_property": ["Our DFT code, r²SCAN single point with density of states, 2 runs (4 atoms, 448 k-points, 2,520-point k-mesh for the density of states): 54 to 55 s each on 4 vCPUs (Intel Xeon).", "Of these, the runs added for the analysis of the shells (methods run: r²SCAN) used 3.6 vCPU-minutes.", "Of these, the runs added for the analysis of the Fermi level (methods run: r²SCAN) used 3.7 vCPU-minutes.", "A calculation may also rest on runs that weren't added for it."]}}